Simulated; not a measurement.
{"formula": "YSbO3", "space_group": "R3m", "property": "band gap under pressure", "method": {"name": "r²SCAN, from cells of slightly less and more volume with the shape and atoms relaxed, at 0 K", "program": "dft", "known_error": "In our tests of r²SCAN on nine mostly stiff crystals without moments, the gap's dE/d ln V was on average 1.0 eV from the measured one and its dE/dP 7 meV per GPa, though a soft crystal's error per GPa can be many times that."}, "notes": ["The slopes leave out spin–orbit coupling, which can change them.", "The remaining notes are on the crystal's structure and ground state.", "The gap in r²SCAN is typically 20 to 30% too narrow, by our tests."], "structure": {"cell": {"a": 6.221, "c": 7.939}, "sites": [["Y", "3a", 0, 0, 0], ["Sb", "3a", 0, 0, 0.3834], ["O", "9b", 0.1884, 0.8116, 0.8962]], "relaxed_in": "r²SCAN", "starting_structure": "a calculated one from the Alexandria database"}, "values": {"gap_slope_with_pressure_meV_per_GPa": -19.3, "gap_slope_with_log_volume_eV": 1.17, "least_direct_gap_slope_with_log_volume_eV": 1.16, "hydrostatic_bulk_modulus_GPa": 60.9}, "ground_state": {"method": "r²SCAN", "program": "dft", "energy_above_hull_meV_per_atom": 120, "band_gap_eV": 4.0, "band_gap_with_spin_orbit_eV": 3.98, "magnetic_order": "none"}, "notes_on_the_results": {"notes": ["With 2% less and more volume (steps of 0.02 in ln V), and the shape and atoms relaxed, the pressure changes by +1.24 and −1.19 GPa, which is a bulk modulus of 60.9 GPa. Each 1% of volume changes a by 0.12% and c by 0.77%.", "The r²SCAN gap changes by −27 meV when squeezed and by +20 meV when stretched, so dE/d ln V is 1.17 eV and dE/dP is −19.3 meV per GPa.", "The least direct gap changes by −24 meV when squeezed and by +22 meV when stretched, so its dE/d ln V is 1.16 eV and its dE/dP is −19.1 meV per GPa."]}, "run_times": {"this_property": ["r²SCAN relaxation in a fixed cell, 5 runs (5 atoms, 500 k-points): from 13 s (2 steps) to 21 s (4 steps) on 4 vCPUs (AMD EPYC), summing to 84 s.", "r²SCAN single point with band energies, 3 runs (5 atoms, 108 k-points): from 5 s to 8 s (both of those: bands at 38 k-points) on 4 vCPUs, summing to 19 s.", "Together these used 6.9 vCPU-minutes."]}}